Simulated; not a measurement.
{"title": "The residual resistivity of TaC (rock salt) with Mo on sites of Ta, 2.9 for each 100 of all its sites, which is 6% of its Ta sites", "composition, at.%": {"Ta": 47.1, "C": 50.0, "Mo": 2.9}, "the perfect crystal": "TaC (rock salt), Fm-3m (225)", "series": ["The residual resistivity of TaC (rock salt) with Mo on sites of Ta", "The residual resistivity of TaC (rock salt) with defects, about 3 for each 100 of all the crystal's sites", "The residual resistivity of carbides with Mo on sites of the other element, about 3 for each 100 of all the crystal's sites"], "method": "The Kubo–Greenwood formula, summed by our own script on the levels and velocities of plane-wave PAW DFT in VASP 6.6.1, in r²SCAN, PBEsol and LDA, all on structures that PBEsol relaxed at 520 eV on 2×2×2 k-points. Each method has one self-consistent run on each cell, on 8 other inequivalent k-points, at 400 eV, with a Gaussian smearing of 0.1 eV and the PBE PAW datasets C, Mo and Ta. The runs have no spin, and no moments were tried. A periodic cell conducts perfectly by itself, so each one's conductivity, as a mean over directions, was summed with an added scattering rate η of 0.1 to 0.5 eV (a Lorentzian's half width), and fitted to 1/(ρ + aη) + cη. The result is the cells' mean ρ, and the extrapolation is our own. The atoms are at rest, so it leaves out phonons, as well as grain boundaries, surfaces, spin–orbit coupling and localisation beyond the cell.", "structures found by": "Three supercells of different shapes each had 104 Ta and 104 C sites. In each, 6 random Ta atoms were replaced by Mo. Each cell was shaken and relaxed on the learned potential PET-MAD, and PBEsol then relaxed its atoms and its cell. The disorder is frozen in, and wasn't annealed. We didn't calculate whether the crystal would hold so much, or would hold it in this form, so a real film may instead have other defects, clusters or a second phase.", "our tests": "We compared about 680 of our results with about 3 defects for each 100 sites, in PBEsol, with the dilute limit by another method and program, which they needn't match exactly. In hosts with ample carriers, about 530 defects with no spin gave a median of 0.99 times that limit, with four fifths between 0.78 and 1.22 times, and all between 0.3 and 2.5. Another 70 weak scatterers, whose limit is under 5 µΩ·cm, gave 0.8 to 2.3 times, and 34 that were run with spin 0.2 to 1.9. In semimetals and other hosts with few carriers, 46 gave 0.1 to 3.3 times. That leaves out the cases that we call unresolved and ten whose guests lay in another place, and no larger amount was compared. The functionals share these errors, so their spread is no bound on them.", "lab check": "This method narrowly passed its lab check on crystals. r²SCAN (or PBEsol, for three with moments) was off by a factor of 1.32 on average, where our limit for passing is 1.35, against the measured residual resistivities of 21 crystals with 2 to 26% of vacancies or solutes. It gave 0.6 to 1.3 times the measured value, but 3.5 times for one nitride whose perfect crystal is unstable. It put in the right order all ten pairs that differ only in amount, and whose measured values differ by over 20%. None had interstitials or exchanged atoms, and none was of NiAl, TiN, Ru, Mo, Rh or Ir.", "results": {"r²SCAN": {"the residual resistivity, in µΩ·cm": 14.4, "the same from each cell alone, µΩ·cm": [14.0, 14.5, 14.6], "the same from η of 0.2 to 0.6 eV, µΩ·cm": 17.2, "the same for the perfect crystal, which should give zero, µΩ·cm": 0.1, "states at the Fermi level, per eV and atom": 0.3, "the perfect crystal's states there": 0.31}, "PBEsol": {"the residual resistivity, in µΩ·cm": 13.6, "the same from each cell alone, µΩ·cm": [12.5, 14.3, 14.1], "the same from η of 0.2 to 0.6 eV, µΩ·cm": 16.2, "the same for the perfect crystal, which should give zero, µΩ·cm": 0.1, "states at the Fermi level, per eV and atom": 0.32, "the perfect crystal's states there": 0.32}, "LDA": {"the residual resistivity, in µΩ·cm": 13.4, "the same from each cell alone, µΩ·cm": [12.3, 14.0, 13.9], "the same from η of 0.2 to 0.6 eV, µΩ·cm": 16.0, "the same for the perfect crystal, which should give zero, µΩ·cm": 0.1, "states at the Fermi level, per eV and atom": 0.32, "the perfect crystal's states there": 0.32}}, "the methods' range, as % of their mean": 7, "the resistivity over the number of defects for each 100 of all the sites, µΩ·cm": {"r²SCAN": 5.0, "PBEsol": 4.7, "LDA": 4.6}, "each element's rough share of the states at the Fermi level within the atoms' spheres, in r²SCAN, %": {"Ta": 75, "C": 15, "Mo": 10}, "the relaxed cells, in PBEsol": {"density, g/cm³": 14.3, "the perfect crystal's density, g/cm³": 14.6, "swelling over the perfect crystal with as many sites, % by volume (unsure by 0.5 points or more)": -0.3, "the largest principal strain of any cell against the perfect crystal, at equal volumes, % (unsure by up to 2 points)": 0.2, "rms move of the atoms from their sites, Å": 0.02, "shortest and typical distance from an atom of the first element to the nearest of the second, Å": {"Mo–Mo": [2.92, 4.77], "Mo–Ta": [3.01, 3.07], "Mo–C": [2.14, 2.2], "Ta–Ta": [3.07, 3.11], "Ta–C": [2.16, 2.2], "C–C": [3.09, 3.12]}}, "the first cell": {"vectors, Å": [[6.662, -8.877, 6.659], [-11.085, -6.648, -0.004], [4.438, -6.66, -11.098]], "atoms, Å": [["C", -2.2, -17.75, -4.43], ["C", -2.22, -8.88, -8.88], ["C", 6.67, -15.53, -2.24], ["C", 8.89, -13.31, -2.23], ["C", 0.01, -17.77, -2.23], ["C", 2.22, -11.09, -6.65], ["C", 4.44, -8.88, -6.65], ["C", -4.43, -13.31, -6.64], ["C", 0.01, -15.54, -4.45], ["C", 2.22, -13.31, -4.44], ["C", 4.45, -11.1, -4.44], ["C", -4.42, -15.53, -4.45], ["C", 2.24, -15.53, -2.22], ["C", 4.44, -13.31, -2.22], ["C", 6.67, -11.11, -2.22], ["C", -2.23, -15.53, -2.22], ["C", -4.43, -8.88, -6.66], ["C", 4.43, -15.53, 0.0], ["C", 6.66, -13.3, 0.0], ["C", -2.2, -17.75, -0.01], ["C", -2.21, -11.09, -6.66], ["C", 0.0, -8.88, -6.66], ["C", 2.24, -6.66, -6.65], ["C", -6.65, -11.09, -6.66], ["C", -2.2, -13.32, -4.45], ["C", 0.01, -11.09, -4.44], ["C", 2.22, -8.87, -4.45], ["C", 4.43, -6.66, -4.44], ["C", -4.43, -11.09, -4.45], ["C", 0.01, -13.3, -2.22], ["C", 2.22, -11.11, -2.22], ["C", 4.47, -8.88, -2.22], ["C", -4.42, -13.3, -2.22], ["C", 0.02, -15.53, 0.01], ["C", 2.23, -13.31, 0.0], ["C", 4.44, -11.1, 0.0], ["C", -4.42, -15.53, 0.01], ["C", -4.43, -6.65, -4.45], ["C", 4.45, -13.32, 2.21], ["C", 6.66, -11.09, 2.22], ["C", -2.21, -15.52, 2.22], ["C", -2.21, -8.87, -4.45], ["C", 0.01, -6.66, -4.43], ["C", 2.22, -4.45, -4.44], ["C", -6.65, -8.87, -4.45], ["C", -2.2, -11.1, -2.22], ["C", 0.01, -8.87, -2.23], ["C", 2.22, -6.65, -2.23], ["C", -6.65, -11.1, -2.22], ["C", -2.21, -13.31, 0.0], ["C", 0.01, -11.1, 0.0], ["C", 2.22, -8.88, 0.02], ["C", 4.44, -6.66, 0.01], ["C", -4.43, -11.09, 0.01], ["C", 0.0, -13.31, 2.21], ["C", 2.23, -11.09, 2.21], ["C", 4.44, -8.87, 2.21], ["C", -4.42, -13.31, 2.2], ["C", -6.66, -6.65, -2.22], ["C", 2.23, -13.32, 4.44], ["C", 4.44, -11.09, 4.44], ["C", -4.43, -15.51, 4.44], ["C", -4.44, -8.87, -2.22], ["C", -2.21, -6.65, -2.23], ["C", 0.0, -4.45, -2.23], ["C", -8.86, -8.87, -2.22], ["C", -2.21, -8.87, 0.0], ["C", 0.01, -6.66, 0.0], ["C", 2.22, -4.44, 0.01], ["C", -6.65, -8.87, 0.01], ["C", -2.22, -11.09, 2.22], ["C", 0.01, -8.87, 2.21], ["C", 2.23, -6.65, 2.21], ["C", -6.65, -11.09, 2.21], ["C", -2.22, -13.31, 4.45], ["C", 0.0, -11.09, 4.44], ["C", 2.23, -8.87, 4.44], ["C", 4.42, -6.68, 4.44], ["C", 0.03, -17.72, -6.66], ["C", -6.66, -4.44, 0.0], ["C", 6.67, -17.75, -4.43], ["C", 8.89, -15.53, -4.44], ["C", 0.01, -19.97, -4.44], ["C", -4.44, -6.65, 0.0], ["C", -2.22, -4.44, 0.0], ["C", 0.0, -2.21, 0.0], ["C", -8.87, -6.65, -0.01], ["C", -4.44, -8.88, 2.22], ["C", -2.22, -6.65, 2.22], ["C", 0.01, -4.43, 2.22], ["C", -4.42, -15.54, -8.88], ["C", 2.22, -15.53, -6.66], ["C", 4.46, -13.31, -6.66], ["C", 6.67, -11.09, -6.66], ["C", -2.21, -15.54, -6.66], ["C", 2.22, -17.75, -4.44], ["C", 4.44, -15.53, -4.43], ["C", 6.67, -13.31, -4.43], ["C", -2.2, -13.32, -8.89], ["C", 0.0, -11.09, -8.88], ["C", 2.23, -8.88, -8.88], ["C", 4.42, -6.66, -8.89], ["C", -4.43, -11.07, -8.89], ["C", 0.0, -13.32, -6.66], ["Mo", -2.15, -17.81, -6.66], ["Mo", -4.42, -13.29, -8.86], ["Mo", -0.02, -15.54, -2.22], ["Mo", 0.0, -6.64, -6.67], ["Mo", 2.28, -8.88, -2.21], ["Mo", -4.5, -13.24, 4.43], ["Ta", 6.66, -13.3, -6.65], ["Ta", 2.22, -19.98, -4.44], ["Ta", 4.45, -17.75, -4.44], ["Ta", 6.67, -15.54, -4.48], ["Ta", 8.89, -13.3, -4.47], ["Ta", 0.03, -13.31, -8.89], ["Ta", 2.23, -11.1, -8.88], ["Ta", 4.46, -8.85, -8.88], ["Ta", 0.0, -15.52, -6.68], ["Ta", 2.25, -13.31, -6.65], ["Ta", 4.41, -11.09, -6.66], ["Ta", 0.0, -17.75, -4.46], ["Ta", 2.21, -15.53, -4.43], ["Ta", 4.44, -13.31, -4.43], ["Ta", 6.68, -11.1, -4.46], ["Ta", 0.04, -20.0, -2.2], ["Ta", 2.21, -17.71, -2.22], ["Ta", 4.51, -15.53, -2.2], ["Ta", 6.66, -13.33, -2.2], ["Ta", -2.24, -11.11, -8.88], ["Ta", 0.0, -8.86, -8.86], ["Ta", 2.17, -6.66, -8.86], ["Ta", -4.42, -15.52, -6.68], ["Ta", -2.25, -13.29, -6.68], ["Ta", 0.02, -11.12, -6.67], ["Ta", 2.21, -8.86, -6.69], ["Ta", 4.49, -6.67, -6.67], ["Ta", -2.19, -15.54, -4.45], ["Ta", 0.01, -13.33, -4.42], ["Ta", 2.22, -11.08, -4.42], ["Ta", 4.43, -8.88, -4.43], ["Ta", -2.18, -17.73, -2.21], ["Ta", 2.21, -13.35, -2.22], ["Ta", 4.43, -11.08, -2.22], ["Ta", 0.01, -17.73, -0.02], ["Ta", 2.19, -15.53, -0.01], ["Ta", 4.46, -13.33, 0.0], ["Ta", 6.66, -11.08, 0.0], ["Ta", -4.43, -11.11, -6.69], ["Ta", -2.2, -8.87, -6.66], ["Ta", 2.2, -4.46, -6.66], ["Ta", -4.42, -13.31, -4.41], ["Ta", -2.21, -11.09, -4.44], ["Ta", 0.01, -8.86, -4.45], ["Ta", 2.21, -6.67, -4.44], ["Ta", -4.43, -15.53, -2.23], ["Ta", -2.18, -13.32, -2.22], ["Ta", 0.01, -11.05, -2.22], ["Ta", 4.42, -6.67, -2.22], ["Ta", -2.17, -15.52, 0.0], ["Ta", 0.01, -13.32, -0.02], ["Ta", 2.22, -11.08, -0.02], ["Ta", 4.42, -8.88, -0.01], ["Ta", -2.21, -17.75, 2.2], ["Ta", 0.01, -15.53, 2.24], ["Ta", 2.22, -13.31, 2.22], ["Ta", 4.45, -11.1, 2.22], ["Ta", -6.65, -11.09, -4.44], ["Ta", -4.43, -8.87, -4.45], ["Ta", -2.2, -6.65, -4.46], ["Ta", 0.01, -4.45, -4.46], ["Ta", -4.42, -11.08, -2.22], ["Ta", -2.24, -8.87, -2.23], ["Ta", 0.01, -6.67, -2.2], ["Ta", 2.21, -4.41, -2.22], ["Ta", -4.43, -13.32, -0.04], ["Ta", -2.21, -11.09, -0.01], ["Ta", 0.02, -8.88, -0.01], ["Ta", 2.23, -6.68, -0.03], ["Ta", -4.43, -15.51, 2.25], ["Ta", -2.22, -13.3, 2.23], ["Ta", 0.01, -11.09, 2.22], ["Ta", 2.23, -8.87, 2.25], ["Ta", 4.46, -6.64, 2.25], ["Ta", -2.22, -15.53, 4.42], ["Ta", 0.03, -13.31, 4.44], ["Ta", 2.21, -11.1, 4.43], ["Ta", 4.46, -8.89, 4.44], ["Ta", -6.65, -8.87, -2.22], ["Ta", -4.43, -6.66, -2.22], ["Ta", -2.22, -4.42, -2.23], ["Ta", 0.01, -2.25, -2.22], ["Ta", -6.65, -11.09, -0.03], ["Ta", -4.43, -8.87, 0.01], ["Ta", -2.21, -6.66, -0.01], ["Ta", 0.01, -4.43, 0.01], ["Ta", -4.45, -11.11, 2.25], ["Ta", -2.21, -8.87, 2.22], ["Ta", -0.01, -6.66, 2.2], ["Ta", 2.23, -4.46, 2.23], ["Ta", -2.2, -11.1, 4.44], ["Ta", 0.0, -8.88, 4.44], ["Ta", -8.87, -8.85, 0.02], ["Ta", -6.66, -6.65, 0.0], ["Ta", -4.44, -4.43, 0.0], ["Ta", -2.21, -2.22, 0.02], ["Ta", -4.42, -15.52, 6.65], ["Ta", -6.66, -8.87, 2.23]]}, "run_times": ["relaxations with the learned potential PET-MAD, and not DFT, 4 runs (208 atoms): 41 to 67 s each on 4 vCPUs (AMD EPYC).", "PBEsol relaxation, in VASP, 4 runs (208 atoms): 468 to 4,296 s each on 32 vCPUs (AMD EPYC, Intel Xeon).", "r²SCAN single point with optical matrix elements, in VASP, 6 runs (208 atoms): 1,004 to 2,391 s each on 32 vCPUs (AMD EPYC, Intel Xeon).", "PBEsol single point with optical matrix elements, in VASP, 6 runs (208 atoms): 798 to 1,503 s each on 32 vCPUs (AMD EPYC).", "LDA single point with optical matrix elements, in VASP, 6 runs (208 atoms): 655 to 1,364 s each on 32 vCPUs (AMD EPYC, Intel Xeon)."]}